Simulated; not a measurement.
{"formula": "Rb2UCl4F2", "space_group": "C2/m", "property": "orbital make-up of the electronic states", "method": {"name": "r²SCAN+U (U = 1 eV on uranium), with Löwdin's projections of the states", "program": "dft", "known_error": "We haven't tested it with a U on an f shell, and without a U another choice of orbitals often changes a share by 10 to 60% of itself, and typically moves a centre by 0.1 eV, or by 0.3 for an early metal's d and 0.7 for a metal's p."}, "notes": ["The DFT code projects the states on free atoms' orbitals, made orthogonal by Löwdin's method, and our own script averages over energy, so counts and shares are approximate.", "A shell's centre is the mean energy of the middle 80% of its filled states, over all its element's atoms, and its marks are the means around their 10% and 90% points. Its count includes its share of the bonds, so a formally empty shell has one too.", "What a shell has below the lowest energy that is counted, as in the 2s bands of N, O and F, is left out, so its count can be short.", "Energies are from the valence-band top, and states are counted down to −12 eV, or −17 for Rb 4p. A shell may have gaps between its marks, so its centre is a mean and needn't be a level. Weight in a distant band can pull a mark far out, and the centre too.", "The U lowers the filled states of the shell that it acts on and raises the empty ones, so these figures depend on its size.", "In reality the 5f states of U are much changed by spin–orbit coupling and by correlation, which are left out, so their figures are only a rough guide.", "The shares of the highest filled and the lowest empty state are means over any states that are degenerate with them. Those within 0.3 eV can differ, since a flatter band nearby can outweigh that state.", "The rest of the states lies in shells that aren't named, such as most elements' outer s, or in no orbital, as between the atoms. Most metals' empty p shells aren't projected on, so their neighbours' counts and shares take in part of that weight.", "The d shell of U is wide enough to take in part of the neighbours' states, so its weight in the filled states can be too high.", "These states are calculated without spin–orbit coupling, which would split Rb 4p.", "The remaining notes are on the crystal's structure and ground state.", "The ground state's moments on uranium are the spins alone, without the orbital moments that spin–orbit coupling brings. The real moments on uranium, and their order, may be quite different, or they may vanish.", "In our tests on UO₂, CeO₂ and CeF₃, the gap in r²SCAN+U was about 1 to 3 eV too narrow (against the measured gaps in Chen and Kaltsoyannis, J. Phys. Chem. C 126, 11426, 2022; Lukens et al., Chemical Science, 2023; and Itoh et al., Journal of Luminescence, 2009).", "With spin–orbit coupling a gap in r²SCAN+U is usually too narrow, so it needn't be nearer the real one than the gap without.", "r²SCAN+U can choose the wrong magnetic order, or give one to a crystal that really has none."], "caution": "The crystal's structure or ground state is in some doubt; see the notes after the results.", "values": {"filled_shells": {"Rb 4p": {"electrons_per_atom": 6.0, "centre_eV": -10.13, "lower_mark_eV": -10.2, "upper_mark_eV": -10.1}, "U 6d": {"electrons_per_atom": 1.4, "centre_eV": -4.13, "lower_mark_eV": -5.5, "upper_mark_eV": -2.7}, "U 5f": {"electrons_per_atom": 2.7, "centre_eV": -1.06, "lower_mark_eV": -4.3, "upper_mark_eV": -0.1}, "Cl 3p": {"electrons_per_atom": 5.5, "centre_eV": -2.66, "lower_mark_eV": -3.6, "upper_mark_eV": -2.0}, "F 2p": {"electrons_per_atom": 5.4, "centre_eV": -4.96, "lower_mark_eV": -5.9, "upper_mark_eV": -4.2}}, "shares_within_0.3_eV_of_the_valence_band_top_percent": {"U 5f": 89, "Cl 3p": 10, "the rest": 1}, "shares_within_0.3_eV_of_the_conduction_band_bottom_percent": {"U 5f": 91, "F 2p": 5, "Cl 3p": 2, "the rest": 1}, "shares_of_the_highest_filled_state_percent": {"U 5f": 81, "Cl 3p": 18, "the rest": 1}, "shares_of_the_lowest_empty_state_percent": {"U 5f": 91, "F 2p": 5, "Cl 3p": 2, "the rest": 2}, "other_spins_edge_below_the_valence_band_top_eV": 1.76, "other_spins_edge_above_the_conduction_band_bottom_eV": 0.66, "top_and_bottom_have_opposite_spins": false}, "structure": {"cell": {"a": 11.606, "b": 7.66, "c": 5.657, "beta": 99.76}, "sites": [["Rb", "4i", 0.3356, 0, 0.6809], ["U", "2a", 0, 0, 0], ["Cl", "8j", 0.1053, 0.2563, 0.7906], ["F", "4i", 0.1391, 0, 0.2868]], "relaxed_in": "r²SCAN+U (U = 1 eV on uranium)", "starting_structure": "a calculated one from the Alexandria database"}, "ground_state": {"method": "r²SCAN+U", "program": "dft", "energy_above_hull_meV_per_atom": 11, "magnetic_order": "ferromagnetic", "kind_of_order_is_decided_in_this_method": false}, "notes_on_the_results": {"notes": ["The highest energy at which Rb 4p holds most of the states is −10.06 eV, and the next band begins 4.00 eV above that.", "The remaining notes are on the crystal's structure and ground state.", "The magnetic order is undecided, since the lowest states are too close to rank with confidence.", "The gap depends on the order: in r²SCAN+U and on the same k-points, another state, with opposed spins and no net moment, has a gap that is 0.08 eV wider.", "The electrons with a U may settle in several states, and this is the lowest that a search found in this cell."]}, "run_times": {"this_property": ["r²SCAN+U single point with density of states (9 atoms, 80 k-points, 810-point k-mesh for the density of states, spin-polarised): 63 s on 16 vCPUs (Intel Xeon)."]}}